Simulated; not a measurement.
{"formula": "SnSb", "space_group": "Fm-3m", "property": "relaxed structure and formation energy", "method": {"name": "r²SCAN+rVV10", "program": "dft", "known_error": "On compounds with a large volume per atom in our tests, it missed measured formation enthalpies by 0.06 eV per atom and volumes by 1.7% on average."}, "notes": ["A learned potential took the relaxation's first steps, and DFT finished it. No distortion of lower symmetry was looked for, except any that an order of spins or orbitals brings, so the crystal may be unstable against one.", "The values with spin–orbit coupling rest on a further run, with no atom moved. All the others leave it out.", "The hull is built from a list of measured and predicted phases of these elements, in the same method. Most of those were relaxed by a learned potential and then loosely by DFT, which in a few left the potential's cell as it was.", "The states at the Fermi level are averaged over about 0.1 eV.", "The formation energy is relative to grey Sn and rhombohedral Sb.", "A real form can lie above another if it is made at high pressure or temperature. DFT can also misrank two forms, as r²SCAN puts rutile above anatase, and hcp Co above bcc."], "structure": {"cell": {"a": 6.104}, "sites": [["Sn", "4a", 0, 0, 0], ["Sb", "4b", 0.5, 0.5, 0.5]], "relaxed_in": "r²SCAN+rVV10", "before_relaxation": {"source": "a calculated one from the Materials Project", "space_group": "Fm-3m", "cell": {"a": 6.139}, "sites": [["Sn", "4a", 0, 0, 0], ["Sb", "4b", 0.5, 0.5, 0.5]]}}, "values": {"formation_energy_eV_per_atom": -0.008, "energy_above_hull_meV_per_atom": 6, "cohesive_energy_eV_per_atom": 3.14, "band_gap_eV": 0.0, "states_at_fermi_level_per_eV_per_atom": 0.37, "unenhanced_sommerfeld_coefficient_mJ_per_K2_per_mol_of_atoms": 0.87, "density_g_per_cm3": 7.02, "volume_Å3_per_atom": 28.43, "magnetic_order": "none", "formation_energy_with_spin_orbit_eV_per_atom": -0.005, "band_gap_with_spin_orbit_eV": 0.0, "states_at_fermi_level_with_spin_orbit_per_eV_per_atom": 0.37, "dimensions_of_bonding": 3, "is_polar": false, "nearest_neighbours_Å": {"Sn–Sb": 3.05}, "neighbours": {"Sn": "6 Sb at 3.05 Å [octahedron]", "Sb": "6 Sn at 3.05 Å [octahedron]"}, "lowest_mixture_of_other_formulas": [{"formula": "Sn4Sb3", "space_group": "R-3m", "share_of_atoms": 0.778, "formation_energy_eV_per_atom": -0.005, "structure_is_by_analogy": true}, {"formula": "SnSb3", "space_group": "R-3m", "share_of_atoms": 0.222, "formation_energy_eV_per_atom": -0.002, "structure_is_by_analogy": true}], "energy_above_that_mixture_meV_per_atom": -3}, "measured": ["Measured on SnSb (alloy, R-3m): band gap 0 eV (metallic, no gap).", "Measured on SbSn (phase not stated): band gap 0 eV (a metal, no gap).", "Measured: density 6.94 g/cm³ (B1).", "Measured: volume 28.79 Å³/atom (diffraction)."], "notes_on_the_results": {"notes": ["The crystal lies 6 meV per atom above another structure of this formula, one built by analogy with a form of GeAs, in space group C2/m. That structure has a formation energy of −0.014 eV per atom and 33.2 Å³ per atom, and is listed with 12 atoms in its primitive cell. On its own mesh of k-points, that structure's gap is 0.3 eV in r²SCAN+rVV10 (a full calculation, which looks between those k-points, may find it up to 1 eV narrower, or closed).", "The relaxed crystal is itself among the listed phases, one from the Materials Project, and the Materials Project or the COD lists a sample in its space group.", "No moments survive from a start with parallel spins."]}, "run_times": {"relaxation_and_ground_state": ["r²SCAN+rVV10 single point, 3 runs (2 atoms): from 2 s (1,024 k-points, light settings) to 4 s (6×6×6 k-mesh, spin-polarised) on 4 vCPUs (AMD EPYC), summing to 9 s.", "r²SCAN+rVV10 relaxation, 2 runs (2 atoms, 4 steps): 17 s (12×12×12 k-mesh) and 27 s (16×16×16 k-mesh) on 4 vCPUs (AMD EPYC).", "r²SCAN+rVV10 single point with band energies (2 atoms, 9×9×9 k-mesh, bands at 132 k-points): 2 s on 4 vCPUs (AMD EPYC).", "r²SCAN+rVV10 single point with density of states (2 atoms, 13×13×13 k-mesh): 5 s on 4 vCPUs (Intel Xeon 6975P-C).", "r²SCAN+rVV10+SOC single point with density of states (2 atoms, 13×13×13 k-mesh): 22 s on 4 vCPUs (Intel Xeon 6975P-C).", "Together these used 5.5 vCPU-minutes."]}}